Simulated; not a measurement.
{"what": "Modifying a surface, as before an etch: added H, on bare HfN(100)", "coverage": "2 H atoms in the cell, which is 2.5 per nm², or 1/4 for each (1×1) cell of the unreconstructed face", "series": "The coverage changes, through 1, 2, 4, 6, 8, 12, 16 and 24 in the cell.", "method": "Plane-wave PAW DFT in our DFT code, with a smooth cutoff centred on 570 eV, a shifted 4×4 mesh, a dipole correction, and Gaussian smearing of 0.2 eV, extrapolated to zero. Slabs and gases were relaxed in r²SCAN+rVV10. RPBE and rev-vdW-DF2 are single points on the r²SCAN+rVV10 structures and lattice, and of those only rev-vdW-DF2 has dispersion. The cell keeps the untreated lattice, so a modified layer can be strained. Energies have no zero-point, thermal or spin–orbit terms, and none is a barrier. Each slab's energy had a search for lower electronic states, spin-polarised ones included. Each gas is the lowest of a few shapes, in each functional's own lowest spin, which needn't be the measured ground state.", "starting_surface": "Hf₃₂N₃₂, over 81.5 Å². The slab was cut from the bulk crystal, with 4 atomic layers. The lowest 2 are held at the bulk's places.", "search": "Basin hopping with short anneals, on the learned potentials PET-MAD-XS and PET-MAD-S (1.6), which have no spin, tried 7,192 structures, with the added atoms on the surface, in its bonds and beneath it. The lowest structures with other added elements were also tried here, first on a learned potential. The surface's own atoms could move, but none was added or lost. A structure didn't count if a molecule had come off (but for a hydride that hydrogen bonds hold), if two like added atoms had bonded, if one lay among the held atoms, or if it stood over 6 Å above the starting top. DFT calculated 8 of them and relaxed 3, with PET-MAD-S choosing the optimiser's steps. DFT ranked them without spin, apart from the few that had a search for lower states. The lowest in this cell needn't be the real surface's form, nor one that it can reach.", "known_errors": "This surface's values haven't been checked against measurements. On elemental metals, r²SCAN+rVV10 overbound 14 measured adatoms by a mean 12% of their bonds (0.41 eV), and RPBE erred by 5%. Against nine measured enthalpies of reactions among main-group gases, the bare electronic energies were off by a mean 2% (0.16 eV) in r²SCAN+rVV10, 8% in RPBE, 5% in rev-vdW-DF2 and 2% in HSE06. Against four of tungsten's fluorides, which also lack spin–orbit coupling, r²SCAN+rVV10 overbound by a mean 7% (0.9 eV). Removal energies haven't been checked against measurements, and aren't etch rates. They can jump by several eV between coverages, with how well the hole heals. Of about 1,600 whose remaining atoms another calculation also reached, a fifth were over 10% lower with the rest in its lowest known form. RPBE's removal energies can be far below the others'. In one test each on Si, TiN and HfO₂, relaxing the slabs in RPBE at its own volume raised them by 1, 5 and 19% (up to 0.65 eV), which closed under a fifth of that difference. A second search, twice as hard and from another seed, ended over 0.05 eV a cell above or below the first in 3 of 78 plain overlayers, and in 33 of 76 rebuilt layers. Those 33 differed by a median 3% of the mean reaction energy (0.04 eV), and four by over 10%. On the same structures and one k-point, VASP differed from our DFT code by a mean 0.7% in both 173 reaction energies (0.01 eV) and 100 removal energies (0.03 eV).", "lowest_structure_in_r²SCAN+rVV10": "The added atoms lie on the surface, and break none of its back bonds.", "reaction_energies_eV (negative is downhill)": [{"reaction": "1/2 H₂(g) → H(surface)", "mean_from_the_starting_surface": {"r²SCAN+rVV10": -0.57, "RPBE": -0.33, "rev-vdW-DF2": -0.37}, "methods_on_its_sign": "they agree", "mean_from_1_to_2_in_the_cell": {"r²SCAN+rVV10": -0.54, "RPBE": -0.3, "rev-vdW-DF2": -0.35}}, {"reaction": "H(g) → H(surface)", "mean_from_the_starting_surface": {"r²SCAN+rVV10": -2.9, "RPBE": -2.62, "rev-vdW-DF2": -2.8}, "methods_on_its_sign": "they agree"}], "taking_off_an_atom": {"about": "The energy to take one atom of the surface into the gas, alone or with ligands from within 5 Å. PET-MAD-S ranked up to 12 unlike atoms that have enough within that reach, mostly with only their own and the nearest others, and DFT relaxed what the easiest of those left behind. That had no further search, so each value is an upper bound on its reaction's energy in this cell. A lone atom was taken from a modified site. Bonds and moves are net changes, since a like atom can drop into the hole. Only these products were tried.", "from_this_surface": [{"leaves_as": "HfH(g)", "its_unpaired_electrons_in_r²SCAN+rVV10": 1, "energy_eV": {"r²SCAN+rVV10": 8.63, "RPBE": 7.37, "rev-vdW-DF2": 8.56}, "methods_on_the_sign": "they agree", "bonds_cut": {"Hf–N": 5}, "its_ligands": "It had 1 of its 1 ligand already.", "atoms_tried": 2, "largest_move_of_the_rest_Å": 0.13}], "from_the_starting_surface": [{"leaves_as": "Hf(g)", "its_unpaired_electrons_in_r²SCAN+rVV10": 2, "energy_eV": {"r²SCAN+rVV10": 8.68, "RPBE": 7.59, "rev-vdW-DF2": 8.72}, "methods_on_the_sign": "they agree", "bonds_cut": {"Hf–N": 5}, "atoms_tried": 1, "largest_move_of_the_rest_Å": 0.16}]}, "the_modified_layer": {"about": "All in r²SCAN+rVV10, as means over each group. For the surface's own atoms, two numbers are the values before and after the modification. Bonds are judged by distance. A back bond joins two of the starting surface's atoms, other than H and terminal groups, and counts as broken once it's 25% longer or another atom has gone into it. ICOHP (more negative for a stronger covalent bond, and not a bond energy) and the bond order ICOBI come from our DFT code's own, still provisional projection, and compare only between bonds of the same elements. Bader's charges are left out where their basins are in doubt. Löwdin's depend on the projection, and show only trends.", "added_atoms": [{"atoms": "2 H, bonded to 1 Hf", "height_over_those_Å": 1.89, "Bader_charge_e": -0.61, "Löwdin_charge_e": -0.34, "H–Hf": {"length_Å": 1.89, "ICOHP_eV": -3.91, "ICOBI": 0.71}}], "lowest_and_highest_added_atom_over_the_starting_top_Å": [1.97, 1.97], "mean_distance_to_the_nearest_like_added_atom_Å": {"H": 6.38}, "the_surface's_atoms": [{"atoms": "2 Hf, bonded to 1 H of the added atoms", "rise_Å": 0.23, "Bader_charge_e": [2.04, 2.2], "change_of_Löwdin_charge_e": 0.05, "back_bonds_an_atom": {"before": 5.0, "kept": 5.0}, "kept_back_bonds": {"to": "N", "length_Å": [2.238, 2.291], "ICOHP_eV": [-4.08, -3.58], "ICOBI": [0.585, 0.499]}}], "broken_back_bonds_in_the_cell": 0}, "levels_eV": {"work_function_before_and_after": {"r²SCAN+rVV10": [2.45, 3.73], "RPBE": [2.22, 3.6], "rev-vdW-DF2": [2.84, 4.06]}, "its_change": {"r²SCAN+rVV10": 1.28, "RPBE": 1.38, "rev-vdW-DF2": 1.23}}, "other_structures": {"others_that_r²SCAN+rVV10_relaxed_to_within_0.01_to_0.2_eV_a_cell": 2}, "structure": {"about": "Relaxed in r²SCAN+rVV10, in Cartesian Å, and without its 32 deepest atoms.", "cell": [[9.03, 0.0, 0.0], [0.0, 9.03, 0.0], [0.0, 0.0, 26.0]], "added": ["H 2.26 6.77 10.81", "H 6.77 2.26 10.81"], "others": ["Hf 2.26 6.77 8.92", "Hf 6.77 2.26 8.92", "N 4.50 2.26 8.80", "N 6.77 4.53 8.80", "N 9.02 6.77 8.80", "N 2.26 4.50 8.80", "N 2.26 0.01 8.80", "N 6.77 9.02 8.80", "N 4.53 6.77 8.80", "N 0.01 2.26 8.80", "Hf 9.03 4.51 8.69", "Hf 0.00 0.00 8.69", "Hf 4.52 4.52 8.69", "Hf 4.51 9.03 8.69", "Hf 2.26 2.26 8.68", "Hf 6.77 6.77 8.68", "N 2.26 2.26 6.57", "N 6.77 6.77 6.57", "N 0.00 4.52 6.56", "N 0.00 0.00 6.56", "N 4.51 4.52 6.56", "N 4.51 0.00 6.56", "N 2.26 6.77 6.55", "N 6.77 2.26 6.55", "Hf 6.77 4.49 6.50", "Hf 0.02 6.77 6.50", "Hf 6.77 0.02 6.50", "Hf 9.01 2.26 6.50", "Hf 2.26 4.54 6.50", "Hf 4.49 6.77 6.50", "Hf 2.26 9.01 6.50", "Hf 4.54 2.26 6.50"]}, "run_times": ["r²SCAN+rVV10 relaxation of the starting surface in our DFT code, with other functionals' single points (64 atoms): 7,246 s on 16 vCPUs (Intel Xeon).", "r²SCAN+rVV10 relaxations of a gas in our DFT code, with other functionals' single points, 4 runs (1 to 2 atoms): 29 to 1,340 s each on 8 vCPUs (AMD EPYC, AMD EPYC 9755, Intel Xeon).", "relaxations with the treatment undone, on the learned potential PET-MAD-S (1.6): 29 s on 32 vCPUs (AMD EPYC 9755).", "r²SCAN+rVV10 relaxations of the surfaces that products leave behind, in our DFT code, with other functionals' single points, 3 runs (63 to 64 atoms): 1,274 to 2,003 s each on 32 vCPUs (AMD EPYC, AMD EPYC 9755).", "basin hopping on the learned potentials PET-MAD-XS and PET-MAD-S (1.6), 2 runs (66 atoms): 467 to 648 s each on 16 vCPUs (AMD EPYC, Intel Xeon).", "r²SCAN+rVV10 relaxations of a coverage's candidates in our DFT code, with other functionals' single points (66 atoms): 3,676 s on 32 vCPUs (AMD EPYC 9755).", "relaxations with a learned potential, and not DFT (66 atoms): 1 s on one shared H100."]}